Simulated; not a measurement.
{"formula": "BaCa2ZnSe4", "space_group": "Cmcm", "property": "spin–orbit splittings at the band edges", "method": {"name": "r²SCAN with spin–orbit coupling", "program": "dft", "known_error": "In our tests on 11 semiconductors with no atom heavier than tellurium, r²SCAN's split-off energies were typically 5% under the measured ones (in Carrier and Wei, arXiv:cond-mat/0403409), while its gaps are usually too narrow, and its spin splittings have had only one test against measurement (Sakano et al., arXiv:1205.3005)."}, "notes": ["The bands, and so the gap, were made self-consistent with spin–orbit coupling, with no atom moved.", "The crystal has an inversion, which with time reversal keeps every level twofold, so no band's spins are split.", "Coordinates of k are in the reciprocal axes of the conventional cell.", "The remaining notes are on the crystal's structure and ground state.", "The gap in r²SCAN+rVV10 is typically 20 to 30% too narrow, by our tests."], "structure": {"cell": {"a": 4.196, "b": 14.193, "c": 14.485}, "sites": [["Ba", "4c", 0, 0.1139, 0.25], ["Ca", "8f", 0, 0.3706, 0.0529], ["Zn", "4c", 0, 0.8395, 0.25], ["Se", "4a", 0, 0, 0], ["Se", "4c", 0, 0.4365, 0.25], ["Se", "8f", 0, 0.265, 0.6184]], "relaxed_in": "r²SCAN+rVV10", "starting_structure": "a calculated one from the Alexandria database"}, "values": {"r²SCAN_gap_without_the_coupling_eV": 2.14, "r²SCAN_gap_with_the_coupling_eV": 2.05, "valence_top_at": "Γ", "conduction_bottom_at": "zone-boundary point k = (0, 1, 0)", "valence_spin_splitting_meV": 0, "valence_spin_splitting_coefficient_α_eV_Å": 0, "conduction_spin_splitting_meV": 0, "conduction_spin_splitting_coefficient_α_eV_Å": 0}, "ground_state": {"method": "r²SCAN+rVV10", "program": "dft", "energy_above_hull_meV_per_atom": 35, "magnetic_order": "none"}, "notes_on_the_results": {"notes": ["Without the coupling, neither edge is a threefold level that lies clear of the other bands, so no split-off energy is given."]}, "run_times": {"this_property": ["r²SCAN single point, 2 runs (16 atoms): 20 s (24 k-points) and 30 s (96 k-points) on 4 vCPUs (AMD EPYC).", "r²SCAN single point with band energies (16 atoms, 24 k-points, bands at 60 k-points): 16 s on 16 vCPUs (AMD EPYC).", "r²SCAN single point with band energies (16 atoms, 24 k-points, bands at 20 k-points): 22 s on 4 vCPUs (AMD EPYC).", "r²SCAN+SOC single point with band energies (16 atoms, 24 k-points, with a search for the band edges over many further k-points): 24 s on 16 vCPUs (AMD EPYC).", "Together these used 15 vCPU-minutes."]}}